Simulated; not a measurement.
{"property": "capture of carriers at a defect's level", "host": "orthorhombic Si₂N₂O", "formula": "Si2N2O", "space_group": "Cmc2_1", "defect": "Fe on a site of Si", "symbol": "Fe_Si", "level": "(0/-1)", "series": ["Capture at the levels of Fe_Si in orthorhombic Si₂N₂O", "Capture at the (0/-1) level of Fe_Si in orthorhombic Si₂N₂O, alone and with a neighbouring defect", "Capture at the (0/-1) level of defects on a site of Si in orthorhombic Si₂N₂O", "Capture at the (0/-1) level of Fe on a cation's site, in several hosts"], "method": "Every value is calculated by DFT, and not measured, in our plane-wave PAW DFT code. Each is under its method's name: the screened hybrid HSE06; DD-r²SCAN, which is r²SCAN with a share of 1/ε∞ = 0.311 of unscreened exact exchange; the middle-range hybrid HISS; or plain r²SCAN, whose gap is too narrow. The cell has 160 sites, on r²SCAN's lattice, with one mean-value k-point and smooth cutoffs centred on 510 eV (HSE06 and HISS) and 540 eV (DD-r²SCAN and r²SCAN). Each charge's start came from a search of many sites, shapes and spins in r²SCAN and HSE06. HSE06 relaxed those starts. To find two states that a downhill path joins, one charge's structure is then given the other charge and relaxed. Each method relaxed both states at those spins, and followed each along the line through the minima, with closed shells kept unpolarised. Lower electronic states were searched for at both minima's structures, and not at the other points. The points take a looser SCF tolerance than the default, which moved a test's energy by under 0.2 meV. Where the carrier leaves its orbital on the defect, the difference of the two curves is extended as a straight line. Levels have Kumagai and Oba's correction (Phys. Rev. B 89, 195205), and count from that method's own band edges. The ions beyond the cell are added, as a second vibration that a point charge displaces, to the relaxation energies, Huang–Rhys factors, light, barriers and cross-sections. Cross-sections follow Alkauskas, Yan and Van de Walle (Phys. Rev. B 90, 075202), on each method's anharmonic curves. All take HSE06's electron–phonon coupling with the bands within 26 meV of the edge, uncorrected for the cell's charge, and a point charge's Sommerfeld factor at HSE06's harmonic mean mass. That analysis is by our own code. There is no spin–orbit coupling, dispersion term, vibrational entropy or narrowing of the gap by vibrations.", "lab_check": {"result": "This kind missed most of the marks that were set before it was compared with measurements. Only its levels passed. The figures are HSE06's, mostly for Si, Ge and GaN, and no gate oxide or silicon nitride was checked.", "levels": "Passed in HSE06 and DD-r²SCAN, and missed in the other two. 55 of 57 were found, and missed by 0.13 eV on average (10% of the gap), and by up to 0.67. DD-r²SCAN's missed by 0.13, HISS's by 0.18 and r²SCAN's by 0.28. Differences within a host missed by 0.14 eV, which is 90% of their mean size, though those over 0.2 eV had the right sign in 93% of pairs. The only three in oxides (Ga₂O₃ and ZnO) were all about 0.4 eV too shallow (34 to 71% of their depth). HSE06's gaps of GaN and AlN are 8% too narrow, and the other hybrids' 5 to 16% too wide. Oxides' gaps may be further off.", "relaxation_energies": "Missed. 20 were too large by 0.17 eV on average (53% of the measured mean), as an offset and not a factor, and the other hybrids' were larger still. In GaN about 0.07 eV of that comes from how the measured ones are defined. Changes within a host were good to 28%, and those over 0.1 eV had the right sign in 96% of pairs. Ten phonon energies were 37% too low, largely as they leave out the ions beyond the cell.", "light": "Missed. All 16 energies were too low, by 0.45 eV on average (17%; DD-r²SCAN's missed by 12% and HISS's by 11%) and by up to 1.3 in ZnO, though changes over 0.2 eV within a host all had the right sign. Ten widths in GaN were within 11% on average, but their order was unreliable.", "cross_sections": "Missed badly. 30 of 44 got a value. The 16 that release under three times their relaxation energy were off by a median factor of 10, and by up to 10⁵. The other 14 were off by a median factor of about 6,000, and by up to 10¹⁰ or more, nearly all too low, as were all 7 at attractive centres.", "barriers": "Missed. The cross-sections' own had a value for only 11, which missed by 0.02 eV on average, or as much as their size. Of the 16 classical barriers on the curves, 8 were under 0.1 eV, and the rest were 0.12 to 2.3 eV. So a high barrier or a small cross-section here doesn't show that the real capture is slow."}, "known_error": "A random sample, of 69 levels of 25 defects, was repeated in HSE06 in a cell about twice as large, at one k-point. In gaps over 2 eV the levels moved by 0.3% of the gap on average, the relaxation energies by 1.5% of their mean and the barriers by 5% of theirs. In narrower gaps those were 1.3%, 7% and 27%, the last mostly in a few cases. Cross-sections typically moved under twofold, but at worst by over 10⁵ (in Ge). By the later, fuller set of those repeats, about one in nine distances between the minima, and one in seven Huang–Rhys factors, moved by 10% or more. Searching 26 crossings in all coordinates changed their barriers by about 20% of their mean, and lowered 5 by over 0.1 eV. In a small cell, VASP's HSE06 repeated 172 sums of the two relaxation energies to 0.3% of their mean in the wider gaps, and to 0.5% in the narrower. In one more it ended in another electronic state, and was 55% higher. A barrier that rests on an extended curve is rough. Searching 47 defects again, with three times the random moves, found a state that was over 0.1 eV lower at 5 of their 154 stable charges (3%), all in oxides.", "definitions": "Q is the mass-weighted distance along the straight line from the higher charge's minimum (x = 0) to the lower's (x = 1). A charge's relaxation energy is its energy at the other's structure above its own minimum. Its phonon energy is from the cell's curvature along Q about that minimum, and its Huang–Rhys factor counts the phonons in its relaxation. A barrier on the curves is the least classical energy at which the two states meet, with the carrier at its band's edge. Tunnelling or a crossing off the line can make a real activation energy far lower, and a repulsive centre's field adds to it. Marcus's is (released − λ)²/4λ, for the mean relaxation energy λ, where the two are within twofold. A capture is inverted if it releases more than the final charge's relaxation energy. Light's energies are vertical ones, between the level and that band's edge. They're given where they lie in the gap and both charges keep the carrier on the defect, and don't show that it glows. A width is at half height, for a Gaussian. It takes one vibration along the line for all those in the cell, and so is narrower than they would give wherever soft and stiff ones both take part. A cross-section is for direct capture by many phonons alone, into one final structure, and is the coefficient over √(3kT/m), with the density-of-states mass. It leaves out capture through excited or hydrogen-like states, other vibrations, Auger capture and light, so a real one can be far larger. The carrier is taken to be in its band, though many oxides trap holes by themselves. A host's atom between the sites, with an empty site beside it, has sometimes just swung aside by about 1 Å, with its bonds whole. A small v is a vacancy.", "band_gap_eV": {"HSE06": 6.6, "DD-r²SCAN": 8.05, "HISS": 7.43, "r²SCAN": 5.63}, "level_above_valence_band_eV": {"HSE06": 1.09, "DD-r²SCAN": 1.74, "HISS": 1.35, "r²SCAN": 1.05}, "distance_between_the_minima_u½Å": {"HSE06": 1.5, "DD-r²SCAN": 1.14, "HISS": 1.1, "r²SCAN": 1.55}, "longest_move_of_an_atom_Å": {"HSE06": 0.16, "DD-r²SCAN": 0.1, "HISS": 0.1, "r²SCAN": 0.18}, "part_of_each_relaxation_energy_from_ions_beyond_the_cell_eV": 0.24, "states": [{"charge": 0, "net_spin_μB": 4, "structure_in_HSE06": "One Fe lies on a 4-fold site of Si, with 1 O at 1.76 Å and 3 N at 1.81 to 1.88 Å.", "relaxation_energy_eV": {"HSE06": 0.7, "DD-r²SCAN": 0.89, "HISS": 0.88, "r²SCAN": 0.66}, "phonon_energy_meV": {"HSE06": 43, "DD-r²SCAN": 65, "HISS": 66, "r²SCAN": 40}, "Huang_Rhys_factor": {"HSE06": 12.0, "DD-r²SCAN": 12.0, "HISS": 11.0, "r²SCAN": 12.0}}, {"charge": -1, "net_spin_μB": 5, "structure_in_HSE06": "One Fe lies on a 4-fold site of Si, with 1 O at 1.82 Å and 3 N at 1.89 to 1.91 Å.", "relaxation_energy_eV": {"HSE06": 0.85, "DD-r²SCAN": 1.01, "HISS": 1.0, "r²SCAN": 0.8}, "phonon_energy_meV": {"HSE06": 48, "DD-r²SCAN": 73, "HISS": 75, "r²SCAN": 44}, "Huang_Rhys_factor": {"HSE06": 15.0, "DD-r²SCAN": 12.0, "HISS": 12.0, "r²SCAN": 15.0}}], "electron_capture": {"reaction": "Fe_Si(0) + e⁻ → Fe_Si(-1)", "centre": "neutral", "energy_released_eV": {"HSE06": 5.5, "DD-r²SCAN": 6.31, "HISS": 6.08, "r²SCAN": 4.58}, "barrier_on_the_curves_eV": {"HSE06": "over 2.5", "DD-r²SCAN": "over 2.5", "HISS": "over 2.5", "r²SCAN": "over 2.5"}, "Marcus's_barrier_eV": {"HSE06": "over 2.5", "DD-r²SCAN": "over 2.5", "HISS": "over 2.5", "r²SCAN": "over 2.5"}, "emitted_light_eV": {"HSE06": 4.65, "DD-r²SCAN": 5.3, "HISS": 5.08, "r²SCAN": 3.78}, "its_width_at_0_K_eV": {"HSE06": 0.59, "DD-r²SCAN": 0.69, "HISS": 0.69, "r²SCAN": 0.57}, "absorbed_light_that_frees_the_carrier_eV": {"HSE06": 6.2, "DD-r²SCAN": 7.2, "HISS": 6.96, "r²SCAN": 5.24}, "doubts_on_the_cross_section": "In HSE06 the capture releases over three times its relaxation energy, where one vibration gives far too little, and other routes usually take over.", "direct_multiphonon_cross_section_at_300_K_cm²": {"HSE06": "under 1e-24", "DD-r²SCAN": "under 1e-24", "HISS": "under 1e-24", "r²SCAN": "under 1e-24"}, "in_HSE06": {"coupling_eV_per_u½Å": 0.028, "coupling_taken_at": "Fe_Si(-1)", "Sommerfeld_factor_at_300_K": 1.0}}, "hole_capture": {"reaction": "Fe_Si(-1) + h⁺ → Fe_Si(0)", "centre": "attractive", "energy_released_eV": {"HSE06": 1.09, "DD-r²SCAN": 1.74, "HISS": 1.35, "r²SCAN": 1.05}, "barrier_rests_on_an_extended_curve_in": "HSE06, DD-r²SCAN, HISS and r²SCAN", "barrier_on_the_curves_eV": {"HSE06": 0.07, "HISS": 0.08, "r²SCAN": 0.07}, "Marcus's_barrier_eV": {"HSE06": 0.03, "DD-r²SCAN": 0.16, "HISS": 0.05, "r²SCAN": 0.03}, "emitted_light_eV": {"HSE06": 0.39, "DD-r²SCAN": 0.84, "HISS": 0.47, "r²SCAN": 0.38}, "its_width_at_0_K_eV": {"DD-r²SCAN": 0.6}, "absorbed_light_that_frees_the_carrier_eV": {"HSE06": 1.94, "DD-r²SCAN": 2.75, "HISS": 2.35, "r²SCAN": 1.85}, "doubts_on_the_cross_section": "A value over 1.8e-14 cm² passes what s-wave scattering allows at 300 K, so it only shows that the capture is very fast.", "direct_multiphonon_cross_section_at_300_K_cm²": {"HSE06": 1.1e-13, "DD-r²SCAN": 5.2e-15, "HISS": 5.2e-14, "r²SCAN": 1.3e-13}, "its_range_among_the_hybrids_in_decades": 1.3, "in_HSE06": {"coupling_eV_per_u½Å": 0.032, "coupling_taken_at": "Fe_Si(0)", "Sommerfeld_factor_at_300_K": 41.0, "coefficient_at_300_K_cm³_per_s": 8.8e-07, "cross_section_cm²": {"150 K": 2e-13, "450 K": 8.9e-14}, "its_activation_energy_near_300_K_eV": -0.02}}, "agreement_between_methods": {"the_level_lies": {"in the gap's lower half": "HSE06, DD-r²SCAN, HISS and r²SCAN"}, "the_lower_barrier_on_the_curves_is": {"the hole's": "HSE06, DD-r²SCAN, HISS and r²SCAN"}, "the_electron's_capture_is": {"inverted": "HSE06, DD-r²SCAN, HISS and r²SCAN"}, "the_hole's_capture_is": {"inverted": "HSE06, DD-r²SCAN, HISS and r²SCAN"}, "range_of_λ_among_the_hybrids_as_percent_of_its_mean": 20}, "atoms_in_HSE06": {"orbital_that_takes_the_carrier": "By Löwdin's projections at x = 0.5 and one k-point, which can make like atoms differ, it has 28% on N1 (mostly p), 21% on Fe1 (mostly d), 18% on N2 (mostly p) and 9% on O1 (mostly p), and 2% on the half of the atoms that is furthest from the defect.", "bonds_and_near_distances_that_change_most_Å_from_0_to_-1": ["N1–Fe1 1.813 → 1.892", "N2–Fe1 1.841 → 1.911", "O1–Fe1 1.765 → 1.821", "N1–Si3 1.730 → 1.675", "Si2–N1 1.731 → 1.678", "Si1–N2 1.722 → 1.673"], "columns": "atom | place at x = 0, in Å from the defect's middle | move to x = 1, in Å | moments at x = 0 and 1, in μB | Bader charges likewise", "nearest_atoms": ["Fe1 | 0.00 0.00 0.00 | -0.03 0.05 0.02 | 3.46 4.08 | 1.76 1.75", "O1 | 1.64 0.40 0.53 | 0.06 0.10 -0.12 | 0.14 0.18 | -1.40 -1.52", "N1 | -0.51 -0.20 -1.73 | 0.07 0.03 -0.09 | -0.01 0.16 | -1.94 -2.20", "N2 | -0.40 -1.63 0.76 | -0.04 -0.02 0.05 | 0.08 0.16 | -1.99 -2.20", "N3 | -1.10 1.30 0.80 | -0.08 0.02 0.04 | 0.17 0.15 | -2.11 -2.21", "Si1 | -0.06 -1.68 2.45 | -0.03 -0.01 0.00 | 0.02 0.03 | 3.23 3.23", "Si2 | -0.09 -1.72 -2.44 | 0.01 0.04 0.00 | 0.01 0.03 | 3.24 3.24", "Si3 | -1.42 1.10 -2.42 | 0.05 -0.02 -0.01 | 0.01 0.03 | 3.23 3.24"]}, "curves_in_HSE06": {"columns": "x | Q in u½Å | the cell's energy in eV above its own minimum, of Fe_Si(0) | of Fe_Si(-1). Brackets mark a point that the curve leaves out, as one charge's electrons are changing their state there or before it, and a dash one that wasn't obtained.", "points": ["-2.21 | -3.30 | 2.600 | 6.104", "-1.63 | -2.44 | 1.403 | 4.150", "-1.08 | -1.62 | 0.607 | 2.616", "-0.54 | -0.81 | 0.147 | 1.438", "0.00 | 0.00 | 0.000 | 0.609", "0.25 | 0.37 | 0.030 | 0.343", "0.50 | 0.75 | 0.120 | 0.152", "0.75 | 1.12 | 0.264 | 0.038", "1.00 | 1.50 | 0.456 | 0.000", "1.48 | 2.21 | (0.884) | 0.139", "2.00 | 2.99 | – | 0.598", "2.53 | 3.78 | – | 1.396", "3.09 | 4.63 | – | 2.594"]}, "host_crystal": {"primitive_cell_Å": ["0.0000 0.0000 4.8559", "4.4423 2.7505 0.0000", "-4.4423 2.7505 0.0000"], "supercell_matrix": [[-2, 2, 1], [-2, -2, -1], [0, -2, 1]], "nearest_image_Å": 13.5, "means_over_directions_in_r²SCAN": {"optical_permittivity": 3.21, "static_permittivity": 5.98, "mean_longitudinal_optical_phonon_meV": 130}, "masses_of_one_band_and_valley_in_HSE06": {"electron": {"density_of_states": 0.46, "harmonic_mean": 0.46}, "hole": {"density_of_states": 2.3, "harmonic_mean": 2.3}}}, "run_times": ["HSE06 relaxation and search for lower electronic states in our DFT code, 3 runs (160 atoms): 23 to 40 s each on one H100.", "HSE06 in our DFT code: both charges' relaxations, the points of both curves, and the searches for lower electronic states (160 atoms): 191 s on one H100.", "HSE06 relaxation of the perfect supercell, and band edges in the primitive cell, in our DFT code (160 atoms): 15 s on one H200.", "HSE06 electron–phonon couplings with the band edges in our DFT code (160 atoms): 152 s on one H100.", "DD-r²SCAN in our DFT code: both charges' relaxations, the points of both curves, and the searches for lower electronic states (160 atoms): 348 s on one H100.", "DD-r²SCAN relaxation of the perfect supercell, and band edges in the primitive cell, in our DFT code (160 atoms): 26 s on one H200.", "HISS in our DFT code: both charges' relaxations, the points of both curves, and the searches for lower electronic states (160 atoms): 274 s on one H100.", "HISS relaxation of the perfect supercell, and band edges in the primitive cell, in our DFT code (160 atoms): 36 s on one H200.", "r²SCAN in our DFT code: both charges' relaxations, the points of both curves, and the searches for lower electronic states (160 atoms): 872 s on 32 vCPUs (AMD EPYC 9755).", "r²SCAN relaxation of the perfect supercell, and band edges in the primitive cell, in our DFT code (160 atoms): 18 s on 32 vCPUs (AMD EPYC)."]}